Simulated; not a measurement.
{"material": "amorphous Si₅₂Ge₄₈ oxide", "family": "silicate glasses and oxynitrides", "design": {"base": "Si", "second": "Ge", "second_percent": 48, "third": null, "third_percent": 0, "fourth": null, "fourth_percent": 0, "nitrogen": 0}, "nominal_atomic_percent": {"Ge": 16.0, "O": 66.67, "Si": 17.33}, "method": "One cell of this glass, which learned potentials quenched from the melt and DFT then relaxed. One cell's values scatter about the glass's. Springs kept the hot anions from pairing. So fast a quench leaves more disorder than a real glass has, and the composition may really crystallise or unmix. VASP then calculated the cells in r²SCAN+rVV10 at one k-point, without spin. A cell counts as relaxed if no force is over 0.15 eV/Å. A learned potential proposes how the ions follow a strain or a field, and directions in which it slides are pinned. That can leave one cell's modulus a fifth too high. The moduli are Voigt's averages, an upper bound. Neighbours are counted within 1.32 times the cation's usual distance to its three nearest anions, and their means are over the cations. The mean bond length averages each kind of bond's median. The formation energy is from the elements' crystals and molecules, whose runs had their own cutoff and k-meshes, with no correction. The electrons' responses are plain r²SCAN's. The spectrum is of independent electrons on a finer mesh, with the empty bands raised by HSE06's shift. Tauc's line is fitted where α is 30,000 to 200,000 per cm, and no gap is given where it ends well below the cells' lowest transitions. The index is at 633 nm, from ε∞ in a finite field, with that spectrum's dispersion.", "check_against_measurements": {"summary": "Against measurements on dense films and bulk glasses of oxides and oxynitrides, this method's mean error, and its root-mean-square error in a change, were: density 1% low and 5% (45 cases); Young's modulus 18% low and 21% (29 cases); index 1% high and 3% (34 cases); dielectric constant κ 3% low and 37% (76 cases); Tauc gap 13% low and 23% (31 cases, and 1 with no value). Over amorphous materials of all sorts, they were 1% high and 2% for 50 bond lengths, and 1% high and 13% for 53 coordination numbers. No formation energy or thermal conductivity was compared.", "properties": {"density": {"bar": "met", "least_change_taken_as_resolved": "12%"}, "Young's modulus": {"bar": "missed, with an error in a change of 21% (23% among films), against a bar of 11% and 64% for predicting no change", "least_change_taken_as_resolved": "26%"}, "refractive index": {"bar": "missed, with an error in a change of 4.1% among films, against a bar of 3.5% and 19% for predicting no change", "least_change_taken_as_resolved": "7%"}, "dielectric constant κ": {"bar": "missed, with an error in a change of 37% (45% among films), against a bar of 15% and 90% for predicting no change", "least_change_taken_as_resolved": "57%"}, "Tauc gap": {"bar": "missed, with an error in a change of 23%, against a bar of 9% and 39% for predicting no change", "least_change_taken_as_resolved": "26%"}, "mean bond length": {"bar": "missed, with an error in a change of 2.7% among films, against a bar of 2% and 22% for predicting no change", "least_change_taken_as_resolved": "4%"}, "mean coordination number": {"bar": "missed, with an error in a change of 13% (15% among films), against a bar of 10% and 69% for predicting no change", "least_change_taken_as_resolved": "17%"}}}, "atoms_in_the_cell": {"Ge": 16, "O": 68, "Si": 18}, "density_g_per_cm3": 2.744, "youngs_modulus_gpa": 37.788, "mean_coordination": 4.029, "mean_bond_length_angstrom": 1.68, "formation_energy_ev_per_atom": -2.36, "bulk_modulus_gpa": 14.835, "shear_modulus_gpa": 17.568, "failures": [], "structure_from_the_learned_potential": {"cubic_cell_side_angstrom": 11.997, "positions_angstrom": {"Ge": [[9.196, 8.879, 5.49], [1.121, 10.568, 0.183], [5.248, 7.921, 6.906], [0.876, 3.495, 11.987], [0.671, 3.205, 4.222], [10.075, 1.85, 3.176], [3.203, 2.269, 7.827], [10.569, 1.906, 11.916], [3.503, 9.456, 4.978], [9.1, 11.367, 5.005], [1.472, 4.73, 6.773], [7.539, 2.525, 11.533], [3.704, 10.488, 1.802], [10.423, 11.29, 9.423], [8.558, 11.572, 11.29], [1.367, 11.765, 9.078]], "O": [[3.319, 6.892, 0.153], [3.542, 1.55, 6.288], [0.68, 3.418, 5.952], [11.987, 4.638, 3.504], [8.619, 8.181, 9.644], [2.028, 8.666, 5.416], [4.954, 11.677, 1.74], [1.209, 11.647, 10.811], [8.903, 2.615, 2.058], [5.009, 8.638, 5.339], [7.109, 1.618, 8.144], [7.013, 2.311, 5.605], [7.957, 9.987, 4.851], [11.717, 1.818, 3.867], [9.393, 2.915, 4.589], [7.13, 3.9, 3.548], [0.544, 5.44, 8.075], [6.618, 3.129, 10.23], [4.56, 0.586, 4.12], [7.829, 4.762, 5.931], [4.265, 2.231, 2.092], [10.927, 1.359, 1.494], [6.646, 1.437, 2.707], [10.266, 8.912, 2.316], [2.324, 3.097, 3.635], [8.649, 11.166, 9.537], [8.54, 0.289, 6.395], [10.235, 0.304, 11.006], [11.962, 2.44, 10.963], [11.463, 10.458, 0.637], [8.843, 10.303, 0.444], [1.452, 7.847, 8.871], [2.243, 10.361, 8.516], [9.406, 0.247, 3.562], [1.203, 6.132, 1.612], [6.792, 3.345, 0.874], [10.939, 9.657, 9.68], [9.0, 8.249, 7.081], [5.827, 0.13, 6.393], [3.579, 8.67, 10.153], [3.356, 4.649, 1.647], [10.266, 8.209, 11.712], [4.605, 2.193, 8.85], [5.639, 6.256, 6.56], [11.537, 4.248, 0.898], [1.996, 1.319, 8.658], [2.822, 3.96, 7.589], [9.495, 7.546, 4.413], [10.379, 10.223, 5.531], [1.894, 4.796, 11.427], [10.984, 7.12, 9.279], [7.376, 0.738, 11.723], [6.144, 4.081, 7.862], [3.508, 9.585, 3.255], [3.707, 8.265, 7.631], [7.734, 6.185, 8.146], [11.948, 7.628, 6.728], [1.634, 8.921, 11.876], [0.069, 7.652, 4.05], [9.233, 2.827, 11.249], [3.487, 10.966, 5.845], [1.857, 2.553, 1.081], [1.724, 6.047, 5.612], [11.676, 11.965, 8.464], [6.514, 8.529, 7.961], [4.176, 9.349, 0.577], [10.625, 6.383, 2.243], [2.154, 11.233, 1.414]], "Si": [[6.851, 5.305, 7.103], [3.183, 8.434, 11.694], [10.224, 9.44, 0.795], [10.633, 7.635, 3.264], [2.734, 8.818, 8.783], [7.95, 7.789, 8.215], [4.378, 0.309, 5.684], [7.138, 1.065, 6.618], [7.336, 2.864, 2.33], [0.939, 7.486, 5.419], [11.842, 5.345, 2.067], [7.925, 3.486, 4.927], [0.22, 7.024, 8.23], [5.107, 0.992, 2.677], [10.179, 8.259, 10.09], [2.953, 3.14, 2.139], [6.119, 2.752, 8.756], [2.48, 5.654, 0.719]]}}, "structure_relaxed_by_dft": {"cubic_cell_side_angstrom": 11.858, "positions_angstrom": {"Ge": [[9.04, 8.702, 5.474], [1.067, 10.486, 0.135], [5.125, 7.807, 6.761], [0.939, 3.409, 11.823], [0.749, 3.147, 4.177], [10.064, 1.78, 3.124], [3.182, 2.262, 7.748], [10.477, 1.867, 11.739], [3.381, 9.418, 4.89], [9.06, 11.2, 5.017], [1.447, 4.682, 6.737], [7.484, 2.618, 11.386], [3.676, 10.444, 1.719], [10.193, 11.154, 9.22], [8.376, 11.467, 11.132], [1.254, 11.596, 8.836]], "O": [[3.32, 6.835, 0.083], [3.659, 1.636, 6.204], [0.72, 3.334, 5.911], [0.039, 4.565, 3.448], [8.397, 8.1, 9.62], [1.902, 8.645, 5.347], [4.989, 11.568, 1.684], [1.061, 11.484, 10.564], [8.948, 2.677, 2.038], [4.889, 8.579, 5.217], [7.057, 1.618, 8.148], [7.053, 2.206, 5.577], [7.847, 9.872, 4.85], [11.72, 1.727, 3.779], [9.425, 2.839, 4.578], [7.162, 3.88, 3.586], [0.446, 5.327, 8.012], [6.542, 3.273, 10.113], [4.676, 0.562, 4.084], [7.861, 4.657, 5.985], [4.352, 2.257, 2.088], [10.821, 1.232, 1.433], [6.73, 1.444, 2.647], [10.037, 8.807, 2.348], [2.418, 3.092, 3.641], [8.415, 11.019, 9.385], [8.551, 0.219, 6.472], [10.061, 0.304, 10.797], [0.042, 2.348, 10.792], [11.304, 10.347, 0.692], [8.672, 10.229, 0.459], [1.352, 7.718, 8.838], [2.142, 10.196, 8.278], [9.356, 0.203, 3.561], [1.176, 6.08, 1.526], [6.806, 3.442, 0.901], [10.723, 9.535, 9.557], [8.81, 8.074, 7.062], [5.828, 0.068, 6.407], [3.535, 8.637, 9.965], [3.367, 4.647, 1.628], [10.101, 8.115, 11.635], [4.523, 2.131, 8.859], [5.637, 6.189, 6.34], [11.43, 4.137, 0.856], [1.913, 1.282, 8.432], [2.816, 3.965, 7.571], [9.288, 7.358, 4.393], [10.292, 9.992, 5.522], [1.935, 4.718, 11.24], [10.736, 6.984, 9.216], [7.246, 0.836, 11.56], [5.943, 3.988, 7.682], [3.317, 9.577, 3.17], [3.549, 8.006, 7.476], [7.5, 6.079, 8.178], [11.727, 7.53, 6.681], [1.618, 8.84, 11.737], [11.854, 7.528, 4.008], [9.184, 2.856, 11.069], [3.432, 10.909, 5.79], [1.916, 2.512, 1.1], [1.697, 6.005, 5.581], [11.434, 11.791, 8.203], [6.32, 8.439, 7.889], [4.177, 9.271, 0.538], [10.449, 6.259, 2.195], [2.176, 11.243, 1.25]], "Si": [[6.751, 5.213, 7.025], [3.169, 8.379, 11.511], [10.039, 9.362, 0.834], [10.419, 7.497, 3.235], [2.634, 8.674, 8.625], [7.735, 7.683, 8.202], [4.417, 0.326, 5.642], [7.138, 1.003, 6.646], [7.379, 2.905, 2.323], [0.865, 7.418, 5.377], [11.702, 5.261, 2.008], [7.963, 3.408, 4.944], [0.118, 6.907, 8.18], [5.191, 1.0, 2.638], [9.97, 8.152, 10.021], [3.018, 3.134, 2.134], [6.015, 2.743, 8.694], [2.482, 5.609, 0.664]]}}, "run_times": ["melt and quench on the learned potential PET-MAD-S 1.6 (with VASP's single points, to correct its pressure), 6 runs (99 to 102 atoms): 4,072 to 9,634 s each on 4 vCPUs (AMD EPYC, Intel Xeon).", "r²SCAN+rVV10 relaxation in VASP, 6 runs (99 to 102 atoms): 577 to 1,751 s each on 16 vCPUs (AMD EPYC, Intel Xeon).", "r²SCAN response to a field in VASP, 4 runs (99 to 102 atoms): 1,279 to 3,239 s each on 16 vCPUs (AMD EPYC, Intel Xeon).", "r²SCAN response to a field in VASP (again, by damped steps, as the Born charges had missed their sum rule), 3 runs (99 atoms): 2,596 to 4,060 s each on 16 vCPUs (AMD EPYC).", "r²SCAN+rVV10 force constants in VASP, 4 runs (99 to 102 atoms): 1,189 to 2,217 s each on 16 vCPUs (AMD EPYC, Intel Xeon).", "r²SCAN+rVV10 elastic constants in VASP, 6 runs (99 to 102 atoms): 1,390 to 2,364 s each on 16 vCPUs (AMD EPYC, Intel Xeon).", "HSE06 levels in VASP, 4 runs (99 to 102 atoms): 240 to 327 s each on 16 vCPUs (AMD EPYC, Intel Xeon).", "r²SCAN optical spectrum in VASP, 4 runs (99 to 102 atoms): 701 to 1,272 s each on 16 vCPUs (AMD EPYC)."]}